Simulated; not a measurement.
{"property": "hyperfine couplings of a paramagnetic defect, as ESR and ENDOR would see them", "host": "silicon", "formula": "Si", "defect": "an interstitial Ru", "symbol": "Ru_i", "charge": -1, "spin_S": "1/2", "method": "Every coupling is calculated by DFT, and not measured, in the plane-wave PAW program VASP 6.6.1 (a patched build), with the tensors as in Szász, Hornos, Marsman and Gali (Phys. Rev. B 88, 075202). Each is under its method's name: the screened hybrid HSE06; DD-PBE0, an unscreened hybrid with a share of 1/ε∞ = 0.089 of exact exchange (with ε∞ from HSE06 in our DFT code); the meta-GGA r²SCAN; or the GGA PBEsol. With less exact exchange a trapped carrier tends to spread further. The cell has 216 sites, on r²SCAN's lattice from our DFT code, with the Γ point alone, a cutoff of 400 eV and the PAW files Ru_sv_GW and Si_GW. The starting structure and the spin came from an earlier search over sites, shapes and spins, in r²SCAN and HSE06 in our DFT code. HSE06 relaxed it at that spin, aiming at forces under 0.05 eV/Å. Each method was then made self-consistent at that one structure and spin, from HSE06's orbitals. To show the one k-point's error, which is probably smaller in the hybrids, PBEsol was also run on a 2×2×2 Monkhorst–Pack mesh. The contact term includes VASP's perturbative term for the core's polarisation at Ru, which VASP finds with a GGA's potential in every method. It leaves out the frozen core's polarisation at Si. The calculation is scalar-relativistic, with no spin–orbit coupling, and so has no g shift and no orbital term. It has no vibrations either. Nuclear spins, moments and abundances are from EasySpin's table, after Stone (IAEA INDC(NDS)-0658 and 0650).", "lab_check": "For transition-metal guests' own nuclei, the method missed its check against 28 measured couplings: HSE06's median error in a coupling's size was 39%, with 8 within 30%. DD-PBE0's was 39%, r²SCAN's 51% and PBEsol's 48%. Even the 16 d³ and d⁵ ions of V to Fe, which have little orbital moment, were all too small in size in HSE06, by 30 to 57%. The 5 d⁷ and d⁸ ions of Co, Ni and Cu, whose orbital term is left out, were all too large, by 15 to 216%. For nuclei other than transition-metal guests' own, the method passed its check against 73 measured couplings of 45 centres: HSE06's median error in a coupling's size was 7%, with 65 within 30%. DD-PBE0's was 7%, r²SCAN's 10% and PBEsol's 19%. HSE06's median error in 16 measured quadrupole couplings' sizes was 8%, and 58 of 71 centres had the point group of their source's model. Signs weren't checked, and many of the measured values were read from abstracts or from others' tables. Another 8 measured centres have no finished calculation.", "known_error": "In tests in HSE06 on a few centres, the largest coupling of the atom with the most spin changed by up to 7% in a cell twice as large (5 centres, in SiC, AlN, Si₃N₄ and HfO₂), by up to 3% with a higher cutoff and finer grids (9 centres), and by under 1% when relaxed further (10). In the first two of those tests, weaker couplings changed by up to 11% and 6%. All of those were at the Γ point. For five more centres in smaller cells of InGaZnO₄, In₂O₃ and ZnO, three of them at a mean-value point, the higher cutoff and finer grids changed none by over 4%. In narrower gaps the spin reaches further, and the errors are larger: for Se⁺ in Si, in PBEsol, 512 sites on a mesh changed the nearest Si's coupling by about 20%, and a weaker one by over a factor of two. Each PAW file was tested on a few small radicals or free ions, against all-electron X2C in PySCF in the same functional, with the coupling's operator by our own code. Each isotope below has VASP's error in a for the worst test with s-like spin, and for the worst with pure p or d spin, whose a comes from polarisation alone, where there was such a test. Those errors are percentages of the all-electron HSE06 value, and a positive one lies on the side away from zero. With p or d spin, much of r²SCAN's and PBEsol's difference from HSE06 in a is this error in the core's treatment, so b and the atoms' spins compare the functionals more fairly. The field gradients weren't tested in that way. Quadrupole couplings of B, Zn, Ga, Ge and In may be somewhat off. Searching 47 defects again, with three times the random moves, found a state that was over 0.1 eV lower at 5 of their 154 stable charges (3%), all in oxides.", "definitions": "Couplings are for H = S·A·I, with the state's whole spin S, and include the sign of the isotope's magnetic moment. The isotropic part a is the contact term. The axial part b is half of the dipolar principal value of largest size, so an axial tensor has a + 2b along its axis and a − b across it. At g = 2, 28.0 MHz splits a line by 1 mT. Vzz is the electric field gradient's principal value of largest size, and η is |Vxx − Vyy|/|Vzz|. In the methods other than HSE06, b and Vzz are from the principal values whose axes lie nearest to HSE06's. An atom's spin is the net spin, in electrons, of all the space that is nearer to it than to any other atom, so a vacancy's is shared among its neighbours. The parts by angular momentum are those within its PAW sphere, which misses much of a diffuse orbital and can take in some of a neighbour's. Places are in Å from the defect's middle. They and the axes are in the Cartesian frame of the primitive cell below. A small v is a vacancy.", "notes": ["In PBEsol on the mesh a level is partly filled, or a filled one lies above an empty one, so there the state isn't a gapped ground state at this spin.", "Spin lies in the d shell of Ru. Except in high-spin d⁵ and octahedral d³, the missing orbital term can change its couplings by up to a factor of three, or even their sign.", "The quadrupole coupling of Ru may be somewhat off, through its PAW file."], "structure_in_HSE06": {"in_words": "One Ru lies between the sites, with 10 Si at 2.44 to 2.73 Å.", "atoms_as_element_x_y_z_spin": ["Ru 0.00 0.00 0.00 0.69", "Si 1.41 -1.41 1.41 0.06", "Si 1.40 1.40 -1.43 0.06", "Si -1.43 1.40 1.40 0.06", "Si -1.44 -1.40 -1.43 0.06", "Si -0.02 -2.68 -0.01 0.00", "Si -0.02 2.68 -0.01 0.00", "Si 2.70 0.00 -0.01 0.00", "Si -0.01 0.00 2.70 0.00", "Si -0.02 0.00 -2.72 0.00", "Si -2.73 0.00 -0.02 0.00"]}, "spin_on_all_atoms_by_element": {"HSE06": {"Ru": 0.69, "Si": 0.31}, "DD-PBE0": {"Ru": 0.52, "Si": 0.48}, "r²SCAN": {"Ru": 0.58, "Si": 0.42}, "PBEsol": {"Ru": 0.37, "Si": 0.63}, "PBEsol on the mesh": {"Ru": 0.42, "Si": 0.58}}, "isotopes": {"¹⁰¹Ru": {"I": "5/2", "γ/2π_MHz/T": -2.195, "Q_barn": 0.46, "natural_abundance_percent": 17.06, "tests_on_radicals": {"with pure d spin": {"all_electron_a_in_HSE06_MHz": 149, "VASP's_error_percent": {"HSE06": 1, "r²SCAN": 4, "PBEsol": 0}}}}, "²⁹Si": {"I": "1/2", "γ/2π_MHz/T": -8.465, "natural_abundance_percent": 4.6832, "tests_on_radicals": {"with s-like spin": {"all_electron_a_in_HSE06_MHz": -416, "VASP's_error_percent": {"HSE06": 1, "r²SCAN": -5, "PBEsol": 2}}, "with pure p spin": {"all_electron_a_in_HSE06_MHz": -145, "VASP's_error_percent": {"HSE06": 3, "r²SCAN": -15, "PBEsol": 8}}, "VASP's_error_in_b_in_HSE06_percent": -1}}}, "about_the_shells": "No symmetry was imposed on the runs. The approximate point group has those of the crystal's operations that keep the nearby atoms within 0.07 Å (0.2 Å in a flexible network, if its bonds match), and the main spins and their couplings within 15%, in HSE06 or on a mesh if one was run. Spins and tensors are averaged over it, since the supercell and its k-point often have less symmetry than the defect. Where they split like nuclei by more than that, the group found is too low. A shell is the nuclei of one element that lie about as far from the defect's middle and whose principal values match within about 5% of the largest, by symmetry or by chance. Its values are their mean, and its place, neighbours and axis are those of one of them. Only the defect's own atoms, those with the most spin and the most strongly coupled are given, and none that lies nearly as close to the defect's image in the next cell. The values are for one frozen structure, whose spin can be gathered on fewer atoms than ESR finds. A real centre that hops or tunnels between like distortions shows their average, and one on another of the host's sites may differ.", "approximate_point_group": "D2d", "shells": [{"nucleus": "¹⁰¹Ru", "count": 1, "role": "the defect's own and the one with the most spin in HSE06", "place_Å": "0.00 0.00 0.00", "neighbours": "10 Si at 2.44 to 2.73 Å", "spin_on_each_atom": {"HSE06": 0.686, "DD-PBE0": 0.524, "r²SCAN": 0.581, "PBEsol": 0.372, "PBEsol on the mesh": 0.423}, "spin_in_its_sphere_in_HSE06": {"s": 0.002, "d": 0.648}, "isotropic_a_MHz": {"HSE06": 63.6, "DD-PBE0": 41.6, "r²SCAN": 67.3, "PBEsol": 22.7, "PBEsol on the mesh": 26.4}, "core's_part_of_a_in_HSE06_MHz": 17.1, "axial_b_MHz": {"HSE06": 16.2, "DD-PBE0": 14.6, "r²SCAN": 12.3, "PBEsol": 10.1, "PBEsol on the mesh": 9.71}, "principal_values_in_HSE06_MHz": [96.0, 47.3, 47.3], "axis_of_b_in_HSE06": "0.00 1.00 0.00", "quadrupole_coupling_eQVzz/h_MHz": {"HSE06": -85.3, "DD-PBE0": -71.7, "r²SCAN": -65.8, "PBEsol": -46.8, "PBEsol on the mesh": -54.3}, "η_in_HSE06": 0.0}, {"nucleus": "²⁹Si", "count": 4, "place_Å": "1.41 -1.41 1.41", "from_the_nearest_atom_with_the_most_spin_Å": 2.44, "neighbours": "4 Si at 2.31 to 2.38 Å and 1 Ru at 2.44 Å", "spin_on_each_atom": {"HSE06": 0.056, "DD-PBE0": 0.062, "r²SCAN": 0.067, "PBEsol": 0.062, "PBEsol on the mesh": 0.058}, "spin_in_its_sphere_in_HSE06": {"s": 0.001, "p": 0.026, "d": -0.001}, "isotropic_a_MHz": {"HSE06": -8.11, "DD-PBE0": -6.4, "r²SCAN": -18.6, "PBEsol": -6.84, "PBEsol on the mesh": -7.11}, "axial_b_MHz": {"HSE06": -8.38, "DD-PBE0": -8.47, "r²SCAN": -9.01, "PBEsol": -7.12, "PBEsol on the mesh": -5.93}, "principal_values_in_HSE06_MHz": [-24.9, 0.55, -0.01], "axis_of_b_in_HSE06": "0.71 0.00 -0.71"}, {"nucleus": "²⁹Si", "count": 8, "place_Å": "-4.08 -1.36 1.34", "from_the_nearest_atom_with_the_most_spin_Å": 4.51, "neighbours": "4 Si at 2.35 to 2.36 Å", "spin_on_each_atom": {"HSE06": 0.009, "DD-PBE0": 0.011, "r²SCAN": 0.011, "PBEsol": 0.01, "PBEsol on the mesh": 0.01}, "spin_in_its_sphere_in_HSE06": {"s": 0.002, "p": 0.004}, "isotropic_a_MHz": {"HSE06": -17.6, "DD-PBE0": -17.4, "r²SCAN": -18.4, "PBEsol": -15.8, "PBEsol on the mesh": -17.2}, "axial_b_MHz": {"HSE06": -1.42, "DD-PBE0": -1.42, "r²SCAN": -1.52, "PBEsol": -1.25, "PBEsol on the mesh": -1.15}, "principal_values_in_HSE06_MHz": [-20.4, -16.6, -15.8], "axis_of_b_in_HSE06": "0.59 0.64 -0.48"}, {"nucleus": "²⁹Si", "count": 2, "place_Å": "-0.02 -2.68 -0.01", "from_the_nearest_atom_with_the_most_spin_Å": 2.68, "neighbours": "4 Si at 2.35 to 2.38 Å and 1 Ru at 2.68 Å", "spin_on_each_atom": {"HSE06": -0.004, "DD-PBE0": -0.001, "r²SCAN": -0.002, "PBEsol": 0.004, "PBEsol on the mesh": 0.002}, "spin_in_its_sphere_in_HSE06": {"s": 0.001, "p": -0.002}, "isotropic_a_MHz": {"HSE06": -6.59, "DD-PBE0": -1.82, "r²SCAN": -3.57, "PBEsol": 1.37, "PBEsol on the mesh": -0.4}, "axial_b_MHz": {"HSE06": -0.26, "DD-PBE0": -0.29, "r²SCAN": -0.24, "PBEsol": -0.31, "PBEsol on the mesh": -0.34}, "principal_values_in_HSE06_MHz": [-7.11, -6.46, -6.2], "axis_of_b_in_HSE06": "0.00 1.00 0.00"}, {"nucleus": "²⁹Si", "count": 4, "place_Å": "-4.11 1.36 4.08", "from_the_nearest_atom_with_the_most_spin_Å": 5.94, "neighbours": "4 Si at 2.35 to 2.36 Å", "spin_on_each_atom": {"HSE06": -0.003, "DD-PBE0": -0.002, "r²SCAN": -0.002, "PBEsol": 0.0, "PBEsol on the mesh": 0.001}, "spin_in_its_sphere_in_HSE06": {"s": -0.001}, "isotropic_a_MHz": {"HSE06": 5.74, "DD-PBE0": 3.59, "r²SCAN": 5.07, "PBEsol": 1.48, "PBEsol on the mesh": 0.64}, "axial_b_MHz": {"HSE06": -0.28, "DD-PBE0": -0.2, "r²SCAN": -0.29, "PBEsol": -0.13, "PBEsol on the mesh": -0.14}, "principal_values_in_HSE06_MHz": [6.21, 5.83, 5.18], "axis_of_b_in_HSE06": "0.69 -0.19 -0.69"}, {"nucleus": "²⁹Si", "count": 8, "place_Å": "-0.02 -2.72 -5.46", "from_the_nearest_atom_with_the_most_spin_Å": 6.09, "neighbours": "4 Si at 2.36 Å", "spin_on_each_atom": {"HSE06": 0.0, "DD-PBE0": 0.001, "r²SCAN": 0.0, "PBEsol": 0.002, "PBEsol on the mesh": 0.002}, "isotropic_a_MHz": {"HSE06": 4.38, "DD-PBE0": 3.17, "r²SCAN": 4.25, "PBEsol": 1.8, "PBEsol on the mesh": -0.13}, "axial_b_MHz": {"HSE06": -0.24, "DD-PBE0": -0.36, "r²SCAN": -0.38, "PBEsol": -0.5, "PBEsol on the mesh": -0.29}, "principal_values_in_HSE06_MHz": [4.67, 4.57, 3.89], "axis_of_b_in_HSE06": "0.17 0.34 0.93"}, {"nucleus": "²⁹Si", "count": 4, "place_Å": "2.74 -2.75 2.73", "from_the_nearest_atom_with_the_most_spin_Å": 4.75, "neighbours": "4 Si at 2.31 to 2.35 Å", "spin_on_each_atom": {"HSE06": -0.001, "DD-PBE0": 0.002, "r²SCAN": -0.001, "PBEsol": 0.004, "PBEsol on the mesh": 0.003}, "spin_in_its_sphere_in_HSE06": {"s": -0.001, "p": -0.001, "d": 0.001}, "isotropic_a_MHz": {"HSE06": 4.52, "DD-PBE0": 4.29, "r²SCAN": 4.37, "PBEsol": 3.68, "PBEsol on the mesh": 3.03}, "axial_b_MHz": {"HSE06": -0.08, "DD-PBE0": -0.06, "r²SCAN": -0.08, "PBEsol": -0.02, "PBEsol on the mesh": -0.02}, "principal_values_in_HSE06_MHz": [4.62, 4.58, 4.37], "axis_of_b_in_HSE06": "0.40 0.82 0.40"}, {"nucleus": "²⁹Si", "count": 4, "place_Å": "1.33 4.06 1.33", "from_the_nearest_atom_with_the_most_spin_Å": 4.48, "neighbours": "4 Si at 2.35 to 2.36 Å", "spin_on_each_atom": {"HSE06": 0.003, "DD-PBE0": 0.002, "r²SCAN": 0.003, "PBEsol": 0.003, "PBEsol on the mesh": 0.003}, "spin_in_its_sphere_in_HSE06": {"p": 0.001}, "isotropic_a_MHz": {"HSE06": 4.03, "DD-PBE0": 2.99, "r²SCAN": 2.9, "PBEsol": 0.22, "PBEsol on the mesh": -2.32}, "axial_b_MHz": {"HSE06": -0.45, "DD-PBE0": -0.28, "r²SCAN": -0.4, "PBEsol": -0.25, "PBEsol on the mesh": -0.35}, "principal_values_in_HSE06_MHz": [4.48, 4.47, 3.13], "axis_of_b_in_HSE06": "0.49 0.73 0.49"}], "agreement_between_methods": {"about": "Each is against HSE06. The overlap is 1 − Σ|s − s′|/Σ(|s| + |s′|) over all atoms, and is 1 where their spins are the same. The counts and the mean are over the shells above that have a principal value of 5 MHz or more in HSE06, and the mean is of the changes' sizes, in the principal value whose axis lies nearest to that of HSE06's largest.", "DD-PBE0": {"overlap_of_the_atoms'_spins": 0.85, "shells_with_the_same_sign_of_a": "5 of 5", "same_strongest_shell": true, "mean_change_in_the_largest_principal_value_percent": 27}, "r²SCAN": {"overlap_of_the_atoms'_spins": 0.9, "shells_with_the_same_sign_of_a": "5 of 5", "same_strongest_shell": true, "mean_change_in_the_largest_principal_value_percent": 22}, "PBEsol": {"overlap_of_the_atoms'_spins": 0.71, "shells_with_the_same_sign_of_a": "4 of 5", "same_strongest_shell": true, "mean_change_in_the_largest_principal_value_percent": 53}}, "host_crystal": {"space_group": "Fd-3m", "primitive_cell_Å": ["0.0000 2.7221 -2.7221", "-2.7221 -2.7221 0.0000", "0.0000 2.7221 2.7221"], "supercell_matrix": [[-3, -6, -3], [-3, 0, 3], [-3, 0, -3]], "nearest_image_Å": 16.3}, "run_times": ["a rough start in PBEsol or PBEsol+U, an HSE06 relaxation, and the couplings in HSE06 and then in the three other methods, and in PBEsol on a mesh, in VASP (217 atoms): 18,026 s on 32 vCPUs (AMD EPYC)."]}